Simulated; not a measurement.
{"series": "Reduction of Ce(IV) with only water's ligands, at a net charge of q, to Ce(III), with no proton", "what_changes": "the net charge q, by protons", "about": "These values are gathered from the members' own records, and the series may have further members that aren't given here. A pair of members is compared in the methods that have both. The methods disagree on it if two put it in opposite orders, each by more than any stated margin, and it's otherwise too close to tell if one is within that margin. Signs are counted likewise. A percentage is null where the mean size is within the margin. Agreement between methods doesn't show that they're right.", "quantities": [{"quantity": "standard potential against the hydrogen electrode, in V, with 12 outer waters", "methods_and_checks": ["Single points in def2-TZVPD and SMD water, with any CCSD(T) in a local approximation (DLPNO) and near its basis limit, on B3LYP-D4's structures and vibrations of the lowest forms that a learned potential proposed, at 25 °C. Any CCSD(T) has ωB97M-V's outer waters. All methods share their arrangements, which scatter by about 6 kJ/mol a solute, so small differences between members may be chance. Against 76 potentials that were measured, or follow from measured constants, ωB97M-V's values with 12 outer waters were 0.20 V off on average (34% of their mean size), with a mean error of +0.12. The other methods' average misses were: PBE0-D3(BJ) 0.19, r²SCAN-D4 0.31, CCSD(T) 0.08 (on 12). Between like-charged cases that differ only in the ion or the ligand, the 104 changes were off by 35% of their measured mean size, and 96% of the 83 of 0.2 V or more had the right sign. Within one oxidation state, the 46 changes were off by 14% of their measured mean size, and 100% of the 35 of 0.2 V or more had the right sign. The check of ωB97M-V, whose marks were 0.3 V, 50% and 85%, was passed."], "members": [{"member": "q = +4", "note": "[Ce(H₂O)₉]⁴⁺ + e⁻ ⇌ [Ce(H₂O)₈]³⁺ + H₂O.", "ωB97M-V": 2.06, "PBE0-D3(BJ)": 2.32, "r²SCAN-D4": 1.16}, {"member": "q = +3", "note": "[Ce(OH)(H₂O)₇]³⁺ + H₂O + e⁻ ⇌ [Ce(OH)(H₂O)₈]²⁺.", "ωB97M-V": 1.57, "PBE0-D3(BJ)": 1.61, "r²SCAN-D4": 0.73}, {"member": "q = +2", "note": "[CeO(H₂O)₆]²⁺ + e⁻ ⇌ [Ce(OH)₂(H₂O)₅]⁺.", "ωB97M-V": 1.08, "PBE0-D3(BJ)": 1.2, "r²SCAN-D4": 0.5}, {"member": "q = +1", "note": "[Ce(OH)₃(H₂O)₄]⁺ + e⁻ ⇌ [Ce(OH)₃(H₂O)₃] + H₂O.", "ωB97M-V": 0.63, "PBE0-D3(BJ)": 0.84, "r²SCAN-D4": -0.15}], "agreement": {"margin": 0.05, "all methods": {"on_each_member's_sign": {"agree": 3, "disagree": 1}, "on_each_pair's_order": {"agree": 6, "disagree": 0}}, "PBE0-D3(BJ) against ωB97M-V": {"on_each_member's_sign": {"agree": 4, "disagree": 0}, "on_each_pair's_order": {"agree": 6, "disagree": 0}, "mean_difference": 0.157, "mean_absolute_difference_as_percent_of_the_mean_size": 11.8, "mean_absolute_difference_in_changes_between_members_as_percent_of_their_mean_size": 15.7}, "r²SCAN-D4 against ωB97M-V": {"on_each_member's_sign": {"agree": 3, "disagree": 1}, "on_each_pair's_order": {"agree": 6, "disagree": 0}, "mean_difference": -0.775, "mean_absolute_difference_as_percent_of_the_mean_size": 58.1, "mean_absolute_difference_in_changes_between_members_as_percent_of_their_mean_size": 21.3}}}, {"quantity": "standard potential against the hydrogen electrode, in V, with no outer waters", "methods_and_checks": ["Single points in def2-TZVPD and SMD water, with any CCSD(T) in a local approximation (DLPNO) and near its basis limit, on B3LYP-D4's structures and vibrations of the lowest forms that a learned potential proposed, at 25 °C. Each species' form was chosen by ωB97M-V, allowing for outer waters, and so needn't be its lowest without them, or in another method. Against 76 potentials that were measured, or follow from measured constants, ωB97M-V's values with no outer waters were 0.47 V off on average (83% of their mean size), with a mean error of +0.43. The other methods' average misses were: PBE0-D3(BJ) 0.36, r²SCAN-D4 0.27, LC-ωPBE-D3(BJ) 0.44, CCSD(T) 0.29 (on 12). Between like-charged cases that differ only in the ion or the ligand, the 104 changes were off by 29% of their measured mean size, and 99% of the 83 of 0.2 V or more had the right sign. Within one oxidation state, the 46 changes were off by 18% of their measured mean size, and 100% of the 35 of 0.2 V or more had the right sign. The check of ωB97M-V, whose marks were 0.3 V, 50% and 85%, was missed."], "members": [{"member": "q = +4", "note": "[Ce(H₂O)₉]⁴⁺ + e⁻ ⇌ [Ce(H₂O)₈]³⁺ + H₂O.", "ωB97M-V": 2.92, "PBE0-D3(BJ)": 2.85, "r²SCAN-D4": 1.81, "LC-ωPBE-D3(BJ)": 3.33}, {"member": "q = +3", "note": "[Ce(OH)(H₂O)₇]³⁺ + e⁻ ⇌ [Ce(OH)(H₂O)₇]²⁺.", "ωB97M-V": 1.82, "PBE0-D3(BJ)": 1.68, "r²SCAN-D4": 0.79, "LC-ωPBE-D3(BJ)": 2.05}, {"member": "q = +2", "note": "[CeO(H₂O)₆]²⁺ + e⁻ ⇌ [Ce(OH)₂(H₂O)₅]⁺.", "ωB97M-V": 0.91, "PBE0-D3(BJ)": 0.78, "r²SCAN-D4": 0.12, "LC-ωPBE-D3(BJ)": 0.92}, {"member": "q = +1", "note": "[Ce(OH)₃(H₂O)₄]⁺ + e⁻ ⇌ [Ce(OH)₃(H₂O)₃] + H₂O.", "ωB97M-V": 0.63, "PBE0-D3(BJ)": 0.48, "r²SCAN-D4": -0.43, "LC-ωPBE-D3(BJ)": 0.86}], "agreement": {"margin": 0.05, "all methods": {"on_each_member's_sign": {"agree": 3, "disagree": 1}, "on_each_pair's_order": {"agree": 6, "disagree": 0}}, "PBE0-D3(BJ) against ωB97M-V": {"on_each_member's_sign": {"agree": 4, "disagree": 0}, "on_each_pair's_order": {"agree": 6, "disagree": 0}, "mean_difference": -0.122, "mean_absolute_difference_as_percent_of_the_mean_size": 7.8, "mean_absolute_difference_in_changes_between_members_as_percent_of_their_mean_size": 3.2}, "r²SCAN-D4 against ωB97M-V": {"on_each_member's_sign": {"agree": 3, "disagree": 1}, "on_each_pair's_order": {"agree": 6, "disagree": 0}, "mean_difference": -0.998, "mean_absolute_difference_as_percent_of_the_mean_size": 63.5, "mean_absolute_difference_in_changes_between_members_as_percent_of_their_mean_size": 12.7}, "LC-ωPBE-D3(BJ) against ωB97M-V": {"on_each_member's_sign": {"agree": 4, "disagree": 0}, "on_each_pair's_order": {"agree": 6, "disagree": 0}, "mean_difference": 0.22, "mean_absolute_difference_as_percent_of_the_mean_size": 14.0, "mean_absolute_difference_in_changes_between_members_as_percent_of_their_mean_size": 15.4}}}]}